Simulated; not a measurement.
{"formula": "TlTmTe2", "space_group": "R-3m", "property": "band gap under pressure", "method": {"name": "r²SCAN+rVV10, from cells of slightly less and more volume with the shape and atoms relaxed, at 0 K", "program": "our DFT code", "known_error": "In our tests of r²SCAN on nine mostly stiff crystals without moments, the gap's dE/d ln V was on average 1.0 eV from the measured one and its dE/dP 7 meV per GPa, though a soft crystal's error per GPa can be many times that; none of those tests used our PAW files with 4f in the core."}, "notes": ["With 4f held in the core, the band edges are those of the other electrons, and the real crystal may have a 4f level between them.", "The slopes leave out spin–orbit coupling, which can change them.", "The remaining notes are on the crystal's structure and ground state.", "Tm is calculated as trivalent, with its 4f electrons held in the core, so their moment and levels are left out. Its PAW file is pslibrary's, regenerated with an added f projector that was set by agreement with VASP.", "Tm's empty 4f level may really lie below the conduction band, and narrow the gap.", "Without spin–orbit coupling, a narrow gap in r²SCAN+rVV10 of a compound of Sb, Te, Hg or Tl can be too wide as well as too narrow.", "With spin–orbit coupling a gap in r²SCAN+rVV10 is usually too narrow, so it needn't be nearer the real one than the gap without.", "The ground state's values with spin–orbit coupling are our DFT code's without it, plus the changes that VASP finds in r²SCAN, since our DFT code can't add it with our PAW files that hold 4f electrons in the core."], "caution": "The crystal's structure or ground state is in some doubt; see the notes after the results.", "structure": {"cell": {"a": 4.355, "c": 24.28}, "sites": [["Tl", "3a", 0, 0, 0], ["Tm", "3b", 0, 0, 0.5], ["Te", "6c", 0, 0, 0.2373]], "relaxed_in": "r²SCAN+rVV10", "starting_structure": "a calculated one from the Materials Project"}, "values": {"gap_slope_with_pressure_meV_per_GPa": -140, "gap_slope_with_log_volume_eV": 5.25, "least_direct_gap_slope_with_log_volume_eV": 3.9, "hydrostatic_bulk_modulus_GPa": 37.5}, "ground_state": {"method": "r²SCAN+rVV10", "program": "our DFT code", "energy_above_hull_meV_per_atom": 0, "band_gap_eV": 0.76, "band_gap_with_spin_orbit_eV": 0.62, "magnetic_order_without_4f_moments": "none"}, "notes_on_the_results": {"notes": ["With 2% less and more volume (steps of 0.02 in ln V), and the shape and atoms relaxed, the pressure changes by +0.78 and −0.72 GPa, which is a bulk modulus of 37.5 GPa. Each 1% of volume changes a by 0.34% and c by 0.32%.", "The r²SCAN+rVV10 gap changes by −108 meV when squeezed and by +101 meV when stretched, so dE/d ln V is 5.25 eV and dE/dP is −140.0 meV per GPa.", "The least direct gap changes by −80 meV when squeezed and by +75 meV when stretched, so its dE/d ln V is 3.90 eV and its dE/dP is −104.1 meV per GPa.", "The remaining notes are on the crystal's structure and ground state.", "The ground state's band edges weren't searched for again with spin–orbit coupling, so its gap with that may be too wide."]}, "run_times": {"this_property": ["Our DFT code, r²SCAN+rVV10 relaxation in a fixed cell, 5 runs (4 atoms, 338 k-points): from 11 s (1 step) to 18 s (3 steps) on 4 vCPUs (AMD EPYC), summing to 73 s.", "Our DFT code, r²SCAN+rVV10 single point with band energies, 3 runs (4 atoms, 196 k-points, bands at 41 k-points): 9 to 15 s each on 4 vCPUs (AMD EPYC), summing to 38 s.", "Together these used 7.4 vCPU-minutes."]}}